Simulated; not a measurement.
{"formula": "La3Tl2Sn5", "space_group": "Cmmm", "property": "Mössbauer parameters", "of": {"nucleus": "119Sn"}, "method": {"name": "r²SCAN", "program": "dft", "known_error": "In our tests its isomer shifts missed 27 measured ones by 0.12 mm/s on average, and its splittings were typically a quarter off, and too large for tin(II)."}, "notes": ["The parameters are for atoms at rest. Velocities are for the γ ray of 23.87 keV. The splitting has the sign of eQVzz, for the excited level's tabulated quadrupole moment Q of −132 mb (Stone, IAEA, INDC(NDS)-0833, 2021). A site's number counts its element's sites in the structure's order.", "The isomer shift is against CaSnO₃ or SnO₂, from the density at the nucleus by a straight line that is fitted to the measured shifts of 27 sites. How well it ranks similar crystals hasn't been tested.", "Spin–orbit coupling is left out, which can move the gradients at and beside Tl and Sn. In our tests it moved some heavy elements' by next to nothing, and Bi's in Bi₂Se₃ by over half."], "values": {"sites": {"Sn1": {"isomer_shift_mm_per_s": 2.43, "quadrupole_splitting_mm_per_s": -1.66, "Vzz_1e21_V_per_m2": 18.4, "asymmetry": 0.73, "Vzz_axis": "along b"}, "Sn2": {"isomer_shift_mm_per_s": 2.38, "quadrupole_splitting_mm_per_s": -1.99, "Vzz_1e21_V_per_m2": 23.9, "asymmetry": 0.05, "Vzz_axis": "along c"}, "Sn3": {"isomer_shift_mm_per_s": 2.2, "quadrupole_splitting_mm_per_s": 1.64, "Vzz_1e21_V_per_m2": -18.7, "asymmetry": 0.58, "Vzz_axis": "along c"}}, "mean_isomer_shift_mm_per_s": 2.32}, "structure": {"cell": {"a": 4.576, "b": 26.421, "c": 4.825}, "sites": [["La", "2a", 0, 0, 0], ["La", "4i", 0, 0.1848, 0], ["Tl", "4j", 0, 0.0966, 0.5], ["Sn", "2c", 0.5, 0, 0.5], ["Sn", "4i", 0, 0.4079, 0], ["Sn", "4j", 0, 0.2873, 0.5]], "relaxed_in": "r²SCAN", "starting_structure": "a guess, made by putting other elements into another crystal's structure, and relaxing or resizing it with learned potentials"}, "ground_state": {"method": "r²SCAN", "program": "dft", "energy_above_hull_meV_per_atom": 14, "magnetic_order": "none"}, "notes_on_the_results": {"notes": ["By Löwdin's projections, Sn1's valence shell holds 1.46 s and 2.47 p electrons, of which the p orbital along the axis of Vzz holds 0.70 electrons, and the two across it 0.89 each on average; Sn2's valence shell holds 1.45 s and 2.53 p electrons, of which the p orbital along the axis of Vzz holds 0.68 electrons, and the two across it 0.92 each on average; Sn3's valence shell holds 1.45 s and 2.72 p electrons, of which the p orbital along the axis of Vzz holds 1.08 electrons, and the two across it 0.82 each on average. These counts move charge from anions to cations, so they compare only between sites with like neighbours, and to about 0.03 electron. In our tests such counts followed large changes of a gradient, but not always those of about 10%. In a few test crystals an s electron was worth about +3.6 mm/s of shift, and a p electron −0.4."]}, "run_times": {"this_property": ["r²SCAN single point with electric field gradients, 2 runs (10 atoms): 28 s (630 k-points) and 53 s (1,440 k-points) on 16 vCPUs (Intel Xeon).", "r²SCAN single point (10 atoms, 432 k-points): 20 s on 16 vCPUs (Intel Xeon).", "Together these used 27 vCPU-minutes."]}}